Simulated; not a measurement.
{"formula": "La2ScIn", "space_group": "P4/mmm", "property": "plasma frequency and Fermi velocity", "method": {"name": "r²SCAN", "program": "The DFT code and BoltzTraP2 26.3.1", "known_error": "In our tests on 28 metals, its plasma frequencies missed the measured ones by 13% in the median and were mostly too high, most of all in the magnets Fe and FeSn, at 1.7 and 2.6 times the measured."}, "notes": ["BoltzTraP2 interpolated the bands from 420 irreducible k-points. The sums over the Fermi surface are at 300 K, without spin–orbit coupling. The plasma frequency is Drude's, unscreened. All electrons are taken to have one mean free path λ, which isn't calculated. Correlations that make electrons heavier are left out."], "values": {"plasma_frequency_eV": 3.09, "rms_fermi_velocity_1e5_m_per_s": 3.41, "resistivity_times_mean_free_path_1e-16_ohm_m2": 18.5, "lowest_plasma_frequency_eV": 2.71, "highest_plasma_frequency_eV": 3.26, "resistivity_times_mean_free_path_along_best_axis_1e-16_ohm_m2": 17.3, "resistivity_times_mean_free_path_along_worst_axis_1e-16_ohm_m2": 21.5}, "structure": {"cell": {"a": 4.826, "c": 5.062}, "sites": [["La", "2e", 0, 0.5, 0.5], ["Sc", "1a", 0, 0, 0], ["In", "1c", 0.5, 0.5, 0]], "relaxed_in": "r²SCAN", "starting_structure": "a calculated one from the Alexandria database"}, "ground_state": {"method": "r²SCAN", "program": "dft", "energy_above_hull_meV_per_atom": 66, "magnetic_order": "none"}, "notes_on_the_results": {"notes": ["The plasma frequency is 3.26 eV in the ab plane and 2.71 along c, with a root mean square of 3.09. On their own k-mesh, these sums have 0.92 states per eV and atom at the Fermi level.", "The resistivity times λ is 17.3 × 10⁻¹⁶ Ω m² in the ab plane and 21.5 along c, with a harmonic mean of 18.5."]}, "run_times": {"this_property": ["r²SCAN single point with band energies, 5 runs (4 atoms, 360 k-points): from 12 s (bands at 180 k-points) to 26 s (bands at 70 k-points) on 4 vCPUs (AMD EPYC), summing to 88 s.", "BoltzTraP2, band interpolation and Boltzmann transport, 3 runs (4 atoms, 5 bands): from 4 s (70 irreducible k-points) to 4 s (420 irreducible k-points) on 4 vCPUs (AMD EPYC), summing to 12 s.", "Together these used 6.7 vCPU-minutes."]}}